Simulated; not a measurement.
{"formula": "C13H15BrNO5Re", "space_group": "P-1", "property": "relaxed structure and formation energy", "method": {"name": "r²SCAN+rVV10", "program": "dft", "known_error": "On molecular and organic crystals with hydrogen in our tests, none with a Hubbard U, it put 14 formation energies 0.1 eV per atom below their measured enthalpies, and made volumes 5% too small, on average. Its competing phases and elements may have used any of our builds. Put on one zero, their energies agreed within 0.13 meV per atom in nine of ten, but about one magnetic run in fifty ended in another state."}, "notes": ["The values with spin–orbit coupling rest on a further run, with no atom moved. All the others leave it out.", "The hull is built from a list of measured and predicted phases of these elements, in the same method. Most of those were relaxed by a learned potential and then loosely by DFT, which in a few left the potential's cell as it was.", "In our tests the cohesive energies of 22 transition metals missed by 0.4 eV per atom on average, and a compound carries its elements' errors in proportion.", "The formation energy leaves out zero-point energy, which matters with so much hydrogen.", "The cohesive energy is relative to free atoms, and not to free molecules.", "An organic compound can lie far above the hull and still keep, since its bonds change only over high barriers.", "The groups are judged by their atoms' distances, and leave out bonds to metals.", "A label such as H1 counts that element's sites, in the structure's order.", "The formation energy is relative to N₂ molecules, H₂ molecules, hcp Re, graphite, O₂ molecules and solid Br₂.", "Our list of phases has no other structure of this formula, so none was compared.", "In a crystal of molecules, the gap in r²SCAN+rVV10 was typically 35 to 45% narrower than by G₀W₀ in our tests.", "With spin–orbit coupling a gap in r²SCAN+rVV10 is usually too narrow, so it needn't be nearer the real one than the gap without."], "values": {"formation_energy_eV_per_atom": -0.354, "energy_above_hull_meV_per_atom": 204, "cohesive_energy_eV_per_atom": 4.9, "band_gap_eV": 3.07, "gap_is_direct": false, "least_direct_gap_eV": 3.11, "density_g_per_cm3": 2.34, "volume_Å3_per_atom": 10.46, "magnetic_order": "none", "formation_energy_with_spin_orbit_eV_per_atom": -0.351, "band_gap_with_spin_orbit_eV": 2.95, "least_direct_gap_with_spin_orbit_eV": 3.0, "covalent_groups_of_non_metals_per_formula_unit": {"C6H7NO": 1, "C4H8O": 1, "CO": 3}, "dimensions_of_bonding": 0, "is_polar": false, "nearest_neighbours_Å": {"H–O": 1.01, "H–C": 1.08, "C–O": 1.16, "N–C": 1.34, "Re–C": 1.88, "Re–Br": 2.65}, "neighbours": {"N": "2 C at 1.34 and 1.35 Å (119° apart) and 1 Re at 2.18 Å", "H1, H2, H3, H4, H5, H6, H8, H9, H10, H11, H12, H13, H14 and H15": "1 C at 1.08 to 1.10 Å", "H7": "1 O at 1.01 Å, facing 1 O at 1.54 Å (O–H···O 171°)", "Re": "3 C (1 at 1.88, 1 at 1.89 and 1 at 1.91 Å), 1 N at 2.18 Å, 1 O at 2.18 Å and 1 Br at 2.65 Å [ReC₃NOBr octahedron, uneven bonds, angles 74 to 99°]", "C1, C2 and C4": "1 O at 1.16 Å and 1 Re at 1.88 to 1.91 Å (O–C–Re 177 to 179°)", "C3": "1 H at 1.08 Å, 1 N at 1.35 Å and 1 C at 1.38 Å (N–C–C 122°)", "C5, C6 and C10": "1 H at 1.08 Å and 2 C at 1.38 to 1.39 Å (C–C–C 119°)", "C7": "1 N at 1.34 Å and 2 C at 1.39 and 1.49 Å", "C8 and C13": "2 H at 1.09 Å (107 to 108° apart) and 2 C at 1.52 to 1.54 Å (C–C–C 103 to 104°)", "C9, C11 and C12": "2 H at 1.09 to 1.10 Å (108 to 110° apart), 1 O at 1.43 to 1.44 Å and 1 C at 1.49 to 1.54 Å (O–C–C 103 to 110°)", "O1, O2 and O3": "1 C at 1.16 Å", "O4": "1 H at 1.01 Å, 1 C at 1.43 Å and 1 Re at 2.18 Å (C–O–Re 117°)", "O5": "2 C at 1.44 Å (106° apart)", "Br": "1 Re at 2.65 Å"}, "lowest_mixture_of_other_formulas": [{"formula": "H2O", "space_group": "R-3", "share_of_atoms": 0.417, "formation_energy_eV_per_atom": -1.067, "structure_is_from": "the Materials Project"}, {"formula": "C", "share_of_atoms": 0.34}, {"formula": "NH4Br", "space_group": "P-43m", "share_of_atoms": 0.167, "formation_energy_eV_per_atom": -0.6, "structure_is_from": "the Materials Project"}, {"formula": "Re2C", "space_group": "P6_3/mmc", "share_of_atoms": 0.042, "formation_energy_eV_per_atom": -0.104, "structure_is_from": "the Materials Project"}, {"formula": "CH4", "space_group": "I-43m", "share_of_atoms": 0.035, "formation_energy_eV_per_atom": -0.258, "structure_is_from": "the Materials Project"}], "energy_above_that_mixture_meV_per_atom": 204}, "structure": {"cell": {"a": 8.89, "b": 9.009, "c": 10.685, "alpha": 75.86, "beta": 67.23, "gamma": 75.43}, "sites": [["N", "2i", 0.1438, 0.0069, 0.1765], ["H", "2i", 0.0497, 0.8604, 0.8856], ["H", "2i", 0.0775, 0.3748, 0.0183], ["H", "2i", 0.2361, 0.7473, 0.717], ["H", "2i", 0.3382, 0.4884, 0.7802], ["H", "2i", 0.2691, 0.3483, 0.3677], ["H", "2i", 0.3047, 0.731, 0.5425], ["H", "2i", 0.3109, 0.6463, 0.3384], ["H", "2i", 0.3614, 0.3639, 0.0222], ["H", "2i", 0.3845, 0.4587, 0.6087], ["H", "2i", 0.4475, 0.357, 0.2147], ["H", "2i", 0.4277, 0.8763, 0.3121], ["H", "2i", 0.459, 0.8846, 0.65], ["H", "2i", 0.5019, 0.1145, 0.1228], ["H", "2i", 0.4709, 0.7894, 0.167], ["H", "2i", 0.4377, 0.1945, 0.5037], ["Re", "2i", 0.0292, 0.801, 0.2719], ["C", "2i", 0.0374, 0.3976, 0.6505], ["C", "2i", 0.1, 0.1161, 0.5647], ["C", "2i", 0.0701, 0.14, 0.1182], ["C", "2i", 0.1579, 0.1329, 0.7826], ["C", "2i", 0.1431, 0.2706, 0.0631], ["C", "2i", 0.3006, 0.2632, 0.0642], ["C", "2i", 0.2957, -0.0001, 0.1786], ["C", "2i", 0.3425, 0.705, 0.6322], ["C", "2i", 0.4, 0.5296, 0.6706], ["C", "2i", 0.3784, 0.1253, 0.1214], ["C", "2i", 0.3726, 0.8515, 0.2458], ["C", "2i", 0.4014, 0.3509, 0.3265], ["C", "2i", 0.4935, 0.7783, 0.6064], ["O", "2i", 0.0736, 0.5195, 0.6069], ["O", "2i", 0.1799, 0.0631, 0.4657], ["O", "2i", 0.2762, 0.087, 0.8124], ["O", "2i", 0.2504, 0.7566, 0.3264], ["O", "2i", 0.4246, 0.4888, 0.3568], ["Br", "2i", 0.2391, 0.6873, 0.0478]], "relaxed_in": "r²SCAN+rVV10", "before_relaxation": {"source": "a measured one from the Crystallography Open Database", "space_group": "P-1", "cell": {"a": 9.083, "b": 9.093, "c": 11.271, "alpha": 75.64, "beta": 66.99, "gamma": 74.22}, "sites": [["N", "2i", 0.152, 0.0056, 0.1783], ["H", "2i", 0.0246, 0.8617, 0.8825], ["H", "2i", 0.088, 0.3543, 0.0311], ["H", "2i", 0.2302, 0.7581, 0.6901], ["H", "2i", 0.306, 0.5294, 0.7859], ["H", "2i", 0.3069, 0.352, 0.4131], ["H", "2i", 0.3159, 0.7079, 0.5508], ["H", "2i", 0.3366, 0.6523, 0.3141], ["H", "2i", 0.3413, 0.3496, 0.035], ["H", "2i", 0.346, 0.4735, 0.653], ["H", "2i", 0.4108, 0.3324, 0.2666], ["H", "2i", 0.4133, 0.8845, 0.3067], ["H", "2i", 0.4313, 0.8562, 0.6601], ["H", "2i", 0.4757, 0.1256, 0.1263], ["H", "2i", 0.4801, 0.8148, 0.1772], ["H", "2i", 0.4864, 0.1879, 0.4813], ["Re", "2i", 0.0531, 0.795, 0.2661], ["C", "2i", 0.0038, 0.4054, 0.663], ["C", "2i", 0.0692, 0.1352, 0.5706], ["C", "2i", 0.0766, 0.136, 0.1211], ["C", "2i", 0.1396, 0.1428, 0.775], ["C", "2i", 0.144, 0.2651, 0.0683], ["C", "2i", 0.2939, 0.2625, 0.0704], ["C", "2i", 0.3, 0.0043, 0.1786], ["C", "2i", 0.3299, 0.7037, 0.6327], ["C", "2i", 0.3691, 0.5431, 0.6933], ["C", "2i", 0.3727, 0.1304, 0.1251], ["C", "2i", 0.3817, 0.8595, 0.2423], ["C", "2i", 0.4147, 0.3496, 0.3468], ["C", "2i", 0.4664, 0.7718, 0.6107], ["O", "2i", 0.0388, 0.5247, 0.6231], ["O", "2i", 0.1498, 0.0944, 0.4733], ["O", "2i", 0.2589, 0.1058, 0.7958], ["O", "2i", 0.2801, 0.7498, 0.3038], ["O", "2i", 0.4647, 0.4857, 0.327], ["Br", "2i", 0.2388, 0.7004, 0.0441]]}}, "measured": ["Measured at 298 K: a = 9.083 Å, b = 9.093 Å, c = 11.271 Å, α = 75.64°, β = 66.99° and γ = 74.22° (Chem.Commun., 2012; COD 7108081). The relaxed volume is 7.5% smaller. In the measured cell, the relaxed fractional coordinates put the farthest atom 0.73 Å from its measured place."], "notes_on_the_results": {"notes": ["DFT reaches this structure both by itself and after a learned potential has taken the relaxation's first steps. No distortion of lower symmetry was looked for, except any that an order of spins or orbitals brings, so the crystal may be unstable against one.", "Its volume ends 7% smaller than in the measured structure from which it began. The calculation leaves out thermal and zero-point expansion.", "The strongest bonds, judged by their lengths, form separate ReC₉O₄NH₇Br and C₄H₈O groups, and the shortest contact between those is H–O at 1.54 Å. Between atoms other than H it is O–O at 2.54 Å.", "No moments survive from a start with parallel spins.", "The band gap is indirect, from the zone-boundary point k = (0, 0, 0.5) to the zone-boundary point k = (0.5, 0.5, 0.5). The least direct gap lies at the zone-boundary point k = (0.5, 0.5, 0.5). Here k is in the reciprocal axes of the conventional cell."]}, "run_times": {"relaxation_and_ground_state": ["The learned potential PET-MAD, first guess at the structure, which DFT may not use (72 atoms): 67 s on 4 vCPUs (AMD EPYC).", "r²SCAN+rVV10 single point, 3 runs (72 atoms, 12 k-points): from 10 s to 19 s (spin-polarised) on 16 vCPUs, summing to 43 s.", "r²SCAN+rVV10 relaxation, 3 runs (72 atoms): from 40 s (60 k-points, 2 steps) to 94 s (12 k-points, 14 steps) on 16 vCPUs (Intel Xeon), summing to 3.5 min.", "r²SCAN+rVV10 single point with band energies, 3 runs (72 atoms, 18 k-points): from 20 s (bands at 69 k-points) to 45 s (bands at 53 k-points) on 16 vCPUs, summing to 99 s.", "r²SCAN+rVV10+SOC single point with band energies, 2 runs (72 atoms, 12 k-points): 31 s (with a search for the band edges over many further k-points) and 57 s (bands at 14 k-points) on 16 vCPUs.", "Together these used 2.0 vCPU-hours."]}}